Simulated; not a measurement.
{"material": "Ba(110) on Ti-ended Ti₂AlC(0001) (211 MAX structure)", "family": "metal films on conducting carbides and nitrides", "design": {"metal": "Ba(110)", "substrate": "Ti2AlC(0001):Ti"}, "interface": "Ba(110) on Ti-ended Ti₂AlC(0001) (211 MAX structure)", "metal_structure": "bcc", "model": "A clean film on a clean face, at 0 K. It is strained to a common cell with at least six of its atoms to a layer, and never to a smaller one or a multiple of that, even where the two lattices match, so it usually meets the face at many different sites. The work of adhesion is the work to part them, or twice the metal's surface energy if that is less. The contact angle follows from it by the Young–Dupré equation.", "method": "r²SCAN+rVV10 with PAW at 450 eV, in the DFT code. The learned potential PET-MAD searched for the face's reconstruction and the film's placing, and DFT relaxed the lowest that it found, with the ceramic's lower half held and the film's outer layers rigid. There is no dipole correction. Each material's crystal and surface energy, and an insulator's band edges, were calculated once beforehand, and aren't among this design's timed runs.", "check_against_measurements": {"summary": "The work of adhesion was compared with published wetting, mostly read at second hand (Samsonov 1980, Xiao 1996, Nicholas 1998, Frage 2002, and others). Nearly all is of liquid drops, whose works were divided by 0.78, the median ratio of the liquids' measured tensions to the calculated surface energies. Only six pairs on these crystals were scored, too few for a verdict. Changes between Ag, Cu, Co and Ni on TiN were 0.89 J/m² off, against 1.68 for predicting none. The one change of substrate was 2.7 J/m² off, against a single doubtful angle for Co on ZrN, so the least change is supported only for a change of metal. On TiN and TiC, Ag, Cu, Co and Sn came out 0.5 to 1.2 J/m² too high. Pairs that reacted in the laboratory or were disputed were left out, though some are allowed here, such as Co on TiC. The angle was not scored, and the height is unchecked. Those six are all on the rock salt structure. Two that were found later, Cu on Mo₂C and Ag on Ti₂SnC, were missed by 0.1 and 0.2 J/m². The second was calculated to wet fully, so its value is just twice silver's surface energy. The other structures are unchecked, as are films of Sb, Bi and compounds.", "properties": {"work of adhesion": {"bar": "missed, with an error in a change of 1.30 J/m² where at most 0.45 was allowed, on 4 independent changes where 8 were needed", "least_change_taken_as_resolved": "1.5 J/m²"}}}, "warnings": ["This face's ending names its highest atoms, or an ionic crystal's highest cation, which needn't make up its whole outer plane."], "work_of_adhesion_J_per_m2": 0.8, "work_to_part_J_per_m2": 1.85, "work_to_part_before_sides_relax_J_per_m2": 1.87, "work_to_part_by_PET_MAD_J_per_m2": 1.55, "given_back_as_sides_relax_J_per_m2": {"film": 0.02, "ceramic": 0.01}, "contact_angle_degrees": 0, "metal_surface_energy_J_per_m2": 0.4, "ceramic_surface_energy_mean_of_both_faces_J_per_m2": 2.33, "first_layer_above_highest_ceramic_atom_angstrom": 3.06, "first_layer_to_nearest_ceramic_atom": {"Ba–Al": {"least_angstrom": 7.62, "mean_angstrom": 7.73, "film_atoms": 6, "film_atoms_near_the_least": 6, "near_means_within_angstrom": 0.35}, "Ba–Ti": {"least_angstrom": 3.12, "mean_angstrom": 3.33, "film_atoms": 6, "film_atoms_near_the_least": 6, "near_means_within_angstrom": 0.35}, "Ba–C": {"least_angstrom": 4.24, "mean_angstrom": 4.33, "film_atoms": 6, "film_atoms_near_the_least": 6, "near_means_within_angstrom": 0.35}}, "in_the_top_angstrom_of_a_cell_of_the_bare_face": "1 Ti", "area_angstrom2": 104.7, "film_principal_strains": [0.0259, -0.0414], "angle_as_laid_between_film_shortest_in_plane_bond_and_face_shortest_repeat_degrees": 12.2, "k_mesh": [3, 2, 1], "crystals": ["Ti₂AlC is indexed in P63/mmc, with a = 3.049 Å, c = 13.687 Å, as DFT relaxed it. It started from the Materials Project's entry mp-12990, which PET-MAD relaxed first."], "structure_relaxed_by_PET_MAD": {"cell_angstrom": [[-7.624, 2.641, 0.0], [-1.525, -13.204, 0.0], [0.0, 0.0, 36.236]], "elements": ["Al", "Al", "Al", "Al", "Al", "Al", "Al", "Al", "Al", "Al", "Al", "Al", "Al", "Ti", "Ti", "Ti", "Ti", "Ti", "Ti", "Ti", "Ti", "Ti", "Ti", "Ti", "Ti", "Ti", "C", "C", "C", "C", "C", "C", "C", "C", "C", "C", "C", "C", "C", "Ti", "Ti", "Ti", "Ti", "Ti", "Ti", "Ti", "Ti", "Ti", "Ti", "Ti", "Ti", "Ti", "Al", "Al", "Al", "Al", "Al", "Al", "Al", "Al", "Al", "Al", "Al", "Al", "Al", "Ti", "Ti", "Ti", "Ti", "Ti", "Ti", "Ti", "Ti", "Ti", "Ti", "Ti", "Ti", "Ti", "C", "C", "C", "C", "C", "C", "C", "C", "C", "C", "C", "C", "C", "Ti", "Ti", "Ti", "Ti", "Ti", "Ti", "Ti", "Ti", "Ti", "Ti", "Ti", "Ti", "Ti", "Ba", "Ba", "Ba", "Ba", "Ba", "Ba", "Ba", "Ba", "Ba", "Ba", "Ba", "Ba", "Ba", "Ba", "Ba", "Ba", "Ba", "Ba", "Ba", "Ba", "Ba", "Ba", "Ba", "Ba"], "positions_angstrom": [[-6.099, -8.803, 5.5], [-1.525, -11.444, 5.5], [-4.574, -6.162, 5.5], [-7.624, -6.162, 5.5], [-3.05, -8.803, 5.5], [-6.099, -3.521, 5.5], [-1.525, -6.162, 5.5], [-4.574, -0.88, 5.5], [-7.624, -0.88, 5.5], [-3.05, -3.521, 5.5], [-4.574, -11.444, 5.5], [-6.099, 1.76, 5.5], [-1.525, -0.88, 5.5], [-4.575, -9.683, 7.73], [-7.624, -9.683, 7.73], [-3.05, -7.042, 7.73], [-6.099, -7.042, 7.73], [-1.525, -9.683, 7.73], [-4.575, -4.402, 7.73], [-7.624, -4.402, 7.73], [-3.05, -1.761, 7.73], [-6.099, -1.761, 7.73], [-1.525, -4.402, 7.73], [-3.05, -12.324, 7.73], [-4.575, 0.88, 7.73], [-7.624, 0.88, 7.73], [-3.05, -10.564, 8.892], [-6.099, -10.564, 8.892], [-1.525, -7.923, 8.892], [-4.574, -7.923, 8.892], [-7.624, -7.923, 8.892], [-3.05, -5.282, 8.892], [-6.099, -5.282, 8.892], [-1.525, -2.641, 8.892], [-4.574, -2.641, 8.892], [-7.624, -2.641, 8.892], [-0.0, -0.0, 8.892], [-3.05, -0.0, 8.892], [-6.099, -0.0, 8.892], [-6.099, -8.803, 10.03], [-1.525, -11.444, 10.03], [-4.574, -6.162, 10.03], [-7.624, -6.162, 10.03], [-3.049, -8.803, 10.03], [-6.099, -3.521, 10.03], [-1.525, -6.162, 10.03], [-4.574, -0.88, 10.03], [-7.624, -0.88, 10.03], [-3.049, -3.521, 10.03], [-4.574, -11.444, 10.03], [-6.099, 1.76, 10.03], [-1.525, -0.88, 10.03], [-4.571, -9.687, 12.299], [-7.63, -9.688, 12.306], [-3.043, -7.043, 12.306], [-6.106, -7.038, 12.304], [-1.523, -9.688, 12.308], [-4.575, -4.399, 12.295], [-7.629, -4.404, 12.305], [-3.046, -1.748, 12.312], [-6.098, -1.749, 12.309], [-1.516, -4.404, 12.308], [-3.048, -12.332, 12.314], [-4.582, 0.879, 12.311], [-7.63, 0.882, 12.316], [-6.1, -8.797, 14.563], [-1.519, -11.463, 14.591], [-4.571, -6.17, 14.566], [-7.631, -6.168, 14.591], [-3.034, -8.805, 14.574], [-6.109, -3.519, 14.565], [-1.516, -6.178, 14.588], [-4.569, -0.865, 14.602], [-7.615, -0.884, 14.594], [-3.038, -3.526, 14.561], [-4.577, -11.47, 14.581], [-6.116, 1.751, 14.598], [-1.527, -0.88, 14.616], [-3.038, -10.585, 15.704], [-6.111, -10.575, 15.696], [-1.518, -7.932, 15.741], [-4.566, -7.91, 15.7], [-7.616, -7.922, 15.722], [-3.039, -5.301, 15.706], [-6.111, -5.293, 15.702], [-1.519, -2.655, 15.731], [-4.568, -2.637, 15.693], [-7.622, -2.643, 15.73], [-0.004, -0.004, 15.758], [-3.051, -0.006, 15.76], [-6.104, -0.002, 15.746], [-4.575, -9.688, 16.766], [-7.592, -9.664, 16.881], [-3.048, -7.062, 16.924], [-6.084, -7.041, 16.92], [-1.54, -9.71, 16.904], [-4.586, -4.407, 16.788], [-7.606, -4.388, 16.908], [-3.049, -1.805, 16.907], [-6.069, -1.772, 16.899], [-1.549, -4.417, 16.883], [-3.067, -12.317, 16.943], [-4.592, 0.902, 16.944], [-7.633, 0.873, 16.93], [-8.1, -5.935, 20.021], [-11.673, -2.234, 19.892], [-8.579, -10.332, 20.048], [-12.171, -6.826, 19.836], [-9.137, -14.616, 20.005], [-12.648, -11.114, 20.088], [-9.891, -4.091, 23.599], [-5.79, -3.271, 23.619], [-10.406, -8.502, 23.619], [-6.317, -7.695, 23.625], [-10.88, -12.912, 23.684], [-6.834, -12.077, 23.686], [-8.088, -5.884, 27.194], [-11.646, -2.363, 27.194], [-8.596, -10.285, 27.194], [-12.154, -6.764, 27.194], [-9.105, -14.687, 27.194], [-12.662, -11.166, 27.194], [-9.867, -4.123, 30.736], [-5.801, -3.243, 30.736], [-10.375, -8.525, 30.736], [-6.309, -7.644, 30.736], [-10.883, -12.926, 30.736], [-6.818, -12.046, 30.736]]}, "structure_relaxed_by_DFT": {"cell_angstrom": [[-7.624, 2.641, 0.0], [-1.525, -13.204, 0.0], [0.0, 0.0, 36.236]], "elements": ["Al", "Al", "Al", "Al", "Al", "Al", "Al", "Al", "Al", "Al", "Al", "Al", "Al", "Ti", "Ti", "Ti", "Ti", "Ti", "Ti", "Ti", "Ti", "Ti", "Ti", "Ti", "Ti", "Ti", "C", "C", "C", "C", "C", "C", "C", "C", "C", "C", "C", "C", "C", "Ti", "Ti", "Ti", "Ti", "Ti", "Ti", "Ti", "Ti", "Ti", "Ti", "Ti", "Ti", "Ti", "Al", "Al", "Al", "Al", "Al", "Al", "Al", "Al", "Al", "Al", "Al", "Al", "Al", "Ti", "Ti", "Ti", "Ti", "Ti", "Ti", "Ti", "Ti", "Ti", "Ti", "Ti", "Ti", "Ti", "C", "C", "C", "C", "C", "C", "C", "C", "C", "C", "C", "C", "C", "Ti", "Ti", "Ti", "Ti", "Ti", "Ti", "Ti", "Ti", "Ti", "Ti", "Ti", "Ti", "Ti", "Ba", "Ba", "Ba", "Ba", "Ba", "Ba", "Ba", "Ba", "Ba", "Ba", "Ba", "Ba", "Ba", "Ba", "Ba", "Ba", "Ba", "Ba", "Ba", "Ba", "Ba", "Ba", "Ba", "Ba"], "positions_angstrom": [[-6.099, -8.803, 5.5], [-1.525, -11.444, 5.5], [-4.574, -6.162, 5.5], [-7.624, -6.162, 5.5], [-3.05, -8.803, 5.5], [-6.099, -3.521, 5.5], [-1.525, -6.162, 5.5], [-4.574, -0.88, 5.5], [-7.624, -0.88, 5.5], [-3.05, -3.521, 5.5], [-4.574, -11.444, 5.5], [-6.099, 1.76, 5.5], [-1.525, -0.88, 5.5], [-4.575, -9.683, 7.73], [-7.624, -9.683, 7.73], [-3.05, -7.042, 7.73], [-6.099, -7.042, 7.73], [-1.525, -9.683, 7.73], [-4.575, -4.402, 7.73], [-7.624, -4.402, 7.73], [-3.05, -1.761, 7.73], [-6.099, -1.761, 7.73], [-1.525, -4.402, 7.73], [-3.05, -12.324, 7.73], [-4.575, 0.88, 7.73], [-7.624, 0.88, 7.73], [-3.05, -10.564, 8.892], [-6.099, -10.564, 8.892], [-1.525, -7.923, 8.892], [-4.574, -7.923, 8.892], [-7.624, -7.923, 8.892], [-3.05, -5.282, 8.892], [-6.099, -5.282, 8.892], [-1.525, -2.641, 8.892], [-4.574, -2.641, 8.892], [-7.624, -2.641, 8.892], [-0.0, -0.0, 8.892], [-3.05, -0.0, 8.892], [-6.099, -0.0, 8.892], [-6.099, -8.803, 10.03], [-1.525, -11.444, 10.03], [-4.574, -6.162, 10.03], [-7.624, -6.162, 10.03], [-3.049, -8.803, 10.03], [-6.099, -3.521, 10.03], [-1.525, -6.162, 10.03], [-4.574, -0.88, 10.03], [-7.624, -0.88, 10.03], [-3.049, -3.521, 10.03], [-4.574, -11.444, 10.03], [-6.099, 1.76, 10.03], [-1.525, -0.88, 10.03], [-4.573, -9.686, 12.31], [-7.624, -9.685, 12.307], [-3.052, -7.044, 12.312], [-6.101, -7.04, 12.309], [-1.527, -9.686, 12.309], [-4.575, -4.403, 12.309], [-7.63, -4.404, 12.31], [-3.048, -1.76, 12.312], [-6.097, -1.758, 12.31], [-1.523, -4.405, 12.31], [-3.051, -12.329, 12.31], [-4.578, 0.878, 12.309], [-7.631, 0.877, 12.312], [-6.096, -8.8, 14.57], [-1.523, -11.454, 14.574], [-4.572, -6.17, 14.579], [-7.626, -6.164, 14.574], [-3.046, -8.801, 14.577], [-6.101, -3.522, 14.573], [-1.527, -6.168, 14.585], [-4.568, -0.88, 14.578], [-7.621, -0.885, 14.575], [-3.047, -3.528, 14.572], [-4.573, -11.458, 14.576], [-6.102, 1.756, 14.577], [-1.523, -0.88, 14.588], [-3.044, -10.573, 15.733], [-6.1, -10.572, 15.727], [-1.528, -7.927, 15.752], [-4.575, -7.921, 15.747], [-7.62, -7.921, 15.733], [-3.05, -5.29, 15.746], [-6.106, -5.289, 15.731], [-1.52, -2.646, 15.742], [-4.572, -2.642, 15.736], [-7.62, -2.644, 15.745], [0.002, -0.004, 15.755], [-3.049, -0.004, 15.758], [-6.096, -0.002, 15.738], [-4.571, -9.697, 16.829], [-7.601, -9.669, 16.845], [-3.051, -7.052, 16.888], [-6.099, -7.038, 16.881], [-1.529, -9.701, 16.859], [-4.589, -4.403, 16.836], [-7.617, -4.4, 16.861], [-3.039, -1.782, 16.865], [-6.078, -1.756, 16.864], [-1.531, -4.409, 16.855], [-3.049, -12.323, 16.876], [-4.586, 0.888, 16.874], [-7.622, 0.866, 16.872], [-8.069, -5.923, 19.935], [-11.639, -2.263, 19.96], [-8.577, -10.326, 19.948], [-12.174, -6.692, 19.925], [-9.103, -14.719, 19.974], [-12.67, -11.082, 19.969], [-9.864, -4.143, 23.646], [-5.8, -3.239, 23.673], [-10.391, -8.534, 23.636], [-6.324, -7.633, 23.668], [-10.89, -12.922, 23.662], [-6.832, -12.036, 23.674], [-8.093, -5.887, 27.203], [-11.65, -2.366, 27.203], [-8.601, -10.289, 27.203], [-12.159, -6.768, 27.203], [-9.109, -14.69, 27.203], [-12.667, -11.169, 27.203], [-9.872, -4.127, 30.745], [-5.806, -3.246, 30.745], [-10.38, -8.528, 30.745], [-6.314, -7.648, 30.745], [-10.888, -12.93, 30.745], [-6.822, -12.049, 30.745]]}, "work_of_adhesion_is_capped": "The calculated work to part is larger than the metal's own work of cohesion, so the work of adhesion is the latter. The work to part is the interface's, and a margin of under about 0.1 J/m² doesn't settle which would break first.", "run_times": ["search of a film's placings with PET-MAD (128 atoms): 90 s on 16 vCPUs (AMD EPYC).", "r²SCAN+rVV10 relaxation of a slab, 5 runs (24 to 128 atoms): 40 to 555 s each on 16 vCPUs (AMD EPYC, Intel Xeon)."]}